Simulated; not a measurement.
{"formula": "Cu2TiSe3", "space_group": "C2/m", "property": "electronic permittivity and Born charges", "method": {"name": "HSE06 perturbation theory, with the ions held, on the structure from r²SCAN", "program": "dft", "known_error": "In our tests of HSE06 on 19 crystals without moments, the electronic permittivity was typically 2% from the measured one, and at worst 35% too low."}, "notes": ["The structure's stability wasn't tested in HSE06.", "The remaining notes are on the crystal's structure and ground state.", "r²SCAN puts Cu's and Ag's filled d levels too high, so such a compound's gap is typically 0.6 to 1.1 eV too narrow, and can close."], "caution": "Some of these results are doubtful; see the notes after them.", "structure": {"cell": {"a": 18.724, "b": 3.758, "c": 6.691, "beta": 95.09}, "sites": [["Cu", "4i", 0.0418, 0, 0.1635], ["Cu", "4i", 0.2898, 0, 0.5626], ["Ti", "4i", 0.3532, 0, 0.9427], ["Se", "4i", 0.0901, 0, 0.8431], ["Se", "4i", 0.2448, 0, 0.2107], ["Se", "4i", 0.4172, 0, 0.6409]], "relaxed_in": "r²SCAN", "starting_structure": "a calculated one, made by putting other elements into a structure from the Materials Project or the Crystallography Open Database and relaxing it with the learned potential PET-OMat"}, "values": {"electronic_permittivity": null, "refractive_index": null, "principal_refractive_indices": null, "birefringence": null, "reflectance_below_the_gap": null, "electronic_polarisability_Å3_per_formula_unit": null, "electronic_permittivity_tensor": null, "born_charges_e": null}, "ground_state": {"method": "r²SCAN", "program": "dft", "energy_above_hull_meV_per_atom": 0, "magnetic_order": "none"}, "notes_on_the_results": {"notes": ["The numbers that follow are only as calculated, and are too unsure to count as results. The response to a field didn't converge with the k-points of our usual mesh, and no finer one was run.", "Electronic permittivity ε∞, with the ions held: 11.64 along b, and from 8.65 to 10.28 in the plane of a and c, with a mean of 10.19. Well below the gap and above the vibrations, the mean gives a refractive index of 3.192, and the birefringence is 0.472.", "Born charges in e, as means over directions: Cu1 +0.35 (principal values +0.02, +0.23 and +0.81), Cu2 +0.77 (principal values +0.45, +0.89 and +0.96), Ti +3.85 (principal values +2.72, +2.97 and +5.85), Se1 −1.80 (principal values −3.20, −1.73 and −0.47), Se2 −2.23 (principal values −3.08, −1.95 and −1.67), Se3 −0.93 (principal values −1.54, −0.70 and −0.56).", "Where the gap without exact exchange is narrow or closed, as it is here, HSE06's electronic permittivity can be far off."]}, "run_times": {"this_property": ["HSE06 single point (12 atoms, 36 k-points): 43 s on 16 vCPUs (Intel Xeon).", "HSE06 DFPT permittivity and Born charges with their ground state (12 atoms, 36 k-points): 15 min on 16 vCPUs (AMD EPYC).", "Together these used 4.2 vCPU-hours."]}}